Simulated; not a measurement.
{"formula": "SnO", "space_group": "Pbcm", "property": "band gap", "method": {"name": "HSE06, without phonons or spin–orbit coupling, but for the values that name the coupling", "program": "our DFT code", "known_error": "In our tests on 31 oxides and halides of Zn, Cd, Ga, In, Ge, Sn or Sb, HSE06's gap was nearly always narrower than the measured one, by 0.55 eV on average."}, "notes": ["HSE06's band edges were sought on its k-mesh, at points where the ground state's bands lie at or near their edges, and where its own levels pointed to a narrower gap. So a place that symmetry doesn't fix is usually taken from those bands, and is only rough.", "The change that spin–orbit coupling makes to the gap is from HSE06 made self-consistent with it.", "Coordinates of k are in the reciprocal axes of the conventional cell."], "caution": "The crystal's structure or ground state is in some doubt; see the notes after the results.", "structure": {"cell": {"a": 5.86, "b": 5.486, "c": 4.41}, "sites": [["Sn", "4d", 0.2262, 0.0174, 0.25], ["O", "4d", 0.1175, 0.3929, 0.25]], "relaxed_in": "r²SCAN+rVV10", "starting_structure": "a calculated one from the Open Quantum Materials Database"}, "values": {"band_gap_eV": 2.31, "gap_type": "indirect", "valence_top_at": "near k = (0.07, 0.3, 0)", "conduction_bottom_at": "near k = (0.5, 0.43, 0.36)", "least_direct_gap_eV": 2.44, "least_direct_gap_at": "near k = (0.27, 0, 0)", "band_gap_with_spin_orbit_eV": 2.3, "least_direct_gap_with_spin_orbit_eV": 2.43}, "measured": ["Measured on SnO (P4/nmm): band gap 0.7 eV (indirect, approximate).", "Measured on SnO (P4/nmm): band gap 0.7 eV (indirect, optical absorption).", "Measured on SnO (P4/nmm): smallest direct gap 2.27 eV.", "Measured on SnO (P4/nmm): smallest direct gap 2.5 eV."], "ground_state": {"method": "r²SCAN+rVV10", "program": "our DFT code", "energy_above_hull_meV_per_atom": 90, "band_gap_eV": 1.89, "band_gap_with_spin_orbit_eV": 1.87, "magnetic_order": "none"}, "repeats": [{"of": "relaxation and ground state", "report": ["VASP relaxed SnO again in r²SCAN+rVV10, from our DFT code's structure but with its own starting spins, with VASP's own PAW files and energies of the elements. Our DFT code's values are in brackets.", "It has space group Pbcm, with a = 5.868 Å (5.860 Å), b = 5.490 Å (5.486 Å), c = 4.419 Å (4.410 Å), and no atom shifted by more than 0.002 Å within the cell.", "Formation energy: −1.379 eV per atom (−1.375).", "Volume: 17.80 Å³ per atom (17.72).", "Gap in HSE06: 2.32 eV (2.31).", "Gap in r²SCAN+rVV10: 1.90 eV (1.89).", "For the gap, VASP ran HSE06 on a coarse k-mesh. Its gap is corrected by the change in our DFT code's from that mesh to the ground state's, which is under 0.01 eV."], "run_times": {"this_calculation": ["The learned potential PET-OMat, finite-difference Hessian to precondition DFT's relaxation, 2 runs (8 atoms): 8 to 9 s each on 4 vCPUs (AMD EPYC).", "Our DFT code, HSE06 single point with band energies (8 atoms, 16 k-points, bands at 3 k-points): 6 s on 16 vCPUs (AMD EPYC)."]}}], "notes_on_the_results": {"notes": ["The remaining notes are on the crystal's structure and ground state.", "Another structure of this formula, a measured one (COD 1100021) in space group P4/nmm, lies 51 meV per atom below the crystal."]}, "run_times": {"this_property": ["Our DFT code, HSE06 single point with band energies, 2 runs (8 atoms): 8 s (36 k-points, bands at 3 k-points) and 10 s (90 k-points, bands at 5 k-points) on 16 vCPUs (AMD EPYC).", "Our DFT code, HSE06+SOC single point with band energies (8 atoms, 36 k-points, bands at 3 k-points): 43 s on 16 vCPUs (AMD EPYC).", "Together these used 16 vCPU-minutes."]}}